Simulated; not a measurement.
{"formula": "Ca2SiS4", "space_group": "P2_1", "property": "band gap", "method": {"name": "HSE06, without phonons or spin–orbit coupling, but for the values that name the coupling", "program": "dft", "known_error": "In our tests on 150 semiconductors to which it gave 1 to 4 eV, HSE06 missed the measured gap by 0.3 eV on average, and was up to about 1 eV too narrow in ionic ones."}, "notes": ["HSE06's band edges were sought on its k-mesh, at points where the ground state's bands lie at or near their edges, and where its own levels pointed to a narrower gap. So a place that symmetry doesn't fix is usually taken from those bands, and is only rough.", "Coordinates of k are in the reciprocal axes of the conventional cell."], "caution": "The crystal's structure or ground state is in some doubt; see the notes after the results.", "structure": {"cell": {"a": 6.425, "b": 6.667, "c": 7.676, "beta": 107.52}, "sites": [["Ca", "2a", 0.2179, 0, 0.0505], ["Ca", "2a", 0.2568, 0.0138, 0.5641], ["Si", "2a", 0.2361, 0.4623, 0.8053], ["S", "2a", 0.0077, 0.7348, 0.2619], ["S", "2a", 0.0387, 0.7247, 0.752], ["S", "2a", 0.4153, 0.4205, 0.0821], ["S", "2a", 0.4322, 0.4281, 0.629]], "relaxed_in": "r²SCAN", "starting_structure": "a calculated one from the Open Quantum Materials Database"}, "values": {"band_gap_eV": 3.95, "gap_type": "indirect", "valence_top_at": "Γ", "conduction_bottom_at": "zone-boundary point k = (0.5, 0, 0)", "least_direct_gap_eV": 4.06, "least_direct_gap_at": "near k = (0.42, 0, 0.03)", "band_gap_with_spin_orbit_eV": 3.95}, "ground_state": {"method": "r²SCAN", "program": "dft", "energy_above_hull_meV_per_atom": 39, "band_gap_eV": 3.28, "magnetic_order": "none"}, "notes_on_the_results": {"notes": ["Spin–orbit coupling doesn't change the gap in r²SCAN on this structure, and so is taken not to change HSE06's.", "The remaining notes are on the crystal's structure and ground state.", "The crystal lies 39 meV per atom above another structure of this formula, one from the Materials Project in space group Pnma."]}, "run_times": {"this_property": ["HSE06 single point with band energies (14 atoms, 3×3×3 k-mesh, bands at 7 k-points): 19 s on 16 vCPUs (AMD EPYC).", "r²SCAN+SOC single point with band energies (14 atoms, 30 k-points, with a search for the band edges over many further k-points): 57 s on 16 vCPUs (AMD EPYC).", "Together these used 20 vCPU-minutes.", "Of these, the runs added for a study of the band edges with spin–orbit coupling (methods run: r²SCAN+SOC) used 15 vCPU-minutes.", "A calculation may also rest on runs that weren't added for it."]}}